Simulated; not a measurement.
{"formula": "KTl2NpBr6", "space_group": "P2_1/c", "property": "orbital make-up of the electronic states", "method": {"name": "r²SCAN+U (U = 1 eV on Np), with Löwdin's projections of the states", "program": "dft", "known_error": "We haven't tested it with a U on an f shell, and without a U another choice of orbitals often changes a share by 10 to 60% of itself, and typically moves a centre by 0.1 eV, or by 0.3 for an early metal's d and 0.7 for a metal's p."}, "notes": ["The DFT code projects the states on free atoms' orbitals, made orthogonal by Löwdin's method, and our own script averages over energy, so counts and shares are approximate.", "A shell's centre is the mean energy of the middle 80% of its filled states, over all its element's atoms, and its marks are the means around their 10% and 90% points. Its count includes its share of the bonds, so a formally empty shell has one too.", "Energies are from the valence-band top, and states are counted down to −12 eV, or −17 for K 3p, Tl 6s, Tl 6p, Np 6d and Br 4p. A shell may have gaps between its marks, so its centre is a mean and needn't be a level. Weight in a distant band can pull a mark far out, and the centre too.", "The U lowers the filled states of the shell that it acts on and raises the empty ones, so these figures depend on its size.", "In reality the 5f states of Np are much changed by spin–orbit coupling and by correlation, which are left out, so their figures are only a rough guide.", "The shares of the highest filled and the lowest empty state are means over any states that are degenerate with them. Those within 0.3 eV can differ, since a flatter band nearby can outweigh that state.", "The rest of the states lies in shells that aren't named, such as most elements' outer s, or in no orbital, as between the atoms. Most metals' empty p shells aren't projected on, so their neighbours' counts and shares take in part of that weight.", "The d shell of Np is wide enough to take in part of the neighbours' states, so its weight in the filled states can be too high.", "These states are calculated without spin–orbit coupling, which would split Br 4p and Tl 6p.", "The remaining notes are on the crystal's structure and ground state.", "The ground state's moments on neptunium are the spins alone, without the orbital moments that spin–orbit coupling brings. The real moments on neptunium, and their order, may be quite different, or they may vanish.", "With spin–orbit coupling a gap in r²SCAN+U is usually too narrow, so it needn't be nearer the real one than the gap without.", "r²SCAN+U can choose the wrong magnetic order, or give one to a crystal that really has none."], "caution": "The crystal's structure or ground state is in some doubt; see the notes after the results.", "values": {"filled_shells": {"K 3p": {"electrons_per_atom": 6.0, "centre_eV": -13.16, "lower_mark_eV": -13.3, "upper_mark_eV": -13.1}, "Tl 6s": {"electrons_per_atom": 2.0, "centre_eV": -4.26, "lower_mark_eV": -5.2, "upper_mark_eV": -1.4}, "Tl 6p": {"electrons_per_atom": 0.7, "centre_eV": null, "lower_mark_eV": null, "upper_mark_eV": -2.0}, "Np 6d": {"electrons_per_atom": 1.7, "centre_eV": null, "lower_mark_eV": null, "upper_mark_eV": -2.1}, "Np 5f": {"electrons_per_atom": 4.2, "centre_eV": -0.32, "lower_mark_eV": -1.9, "upper_mark_eV": 0.0}, "Br 4p": {"electrons_per_atom": 5.4, "centre_eV": -2.35, "lower_mark_eV": -3.4, "upper_mark_eV": -1.6}}, "shares_within_0.3_eV_of_the_valence_band_top_percent": {"Np 5f": 87, "Br 4p": 12, "the rest": 1}, "shares_within_0.3_eV_of_the_conduction_band_bottom_percent": {"Np 5f": 94, "Br 4p": 3, "Tl 6p": 2, "the rest": 1}, "shares_of_the_highest_filled_state_percent": {"Np 5f": 83, "Br 4p": 16, "the rest": 1}, "shares_of_the_lowest_empty_state_percent": {"Np 5f": 95, "Tl 6p": 3, "Br 4p": 1, "the rest": 1}, "other_spins_edge_below_the_valence_band_top_eV": 1.03, "other_spins_edge_above_the_conduction_band_bottom_eV": 0.41, "top_and_bottom_have_opposite_spins": false}, "structure": {"cell": {"a": 7.711, "b": 8.6, "c": 13.185, "beta": 121.24}, "sites": [["K", "2a", 0, 0, 0], ["Tl", "4e", 0.1992, 0.086, 0.7343], ["Np", "2d", 0.5, 0, 0.5], ["Br", "4e", 0.1374, 0.169, 0.4495], ["Br", "4e", 0.2583, 0.7161, 0.4192], ["Br", "4e", 0.4028, 0.0614, 0.2593]], "relaxed_in": "r²SCAN+U (U = 1 eV on Np)", "starting_structure": "a calculated one from the Alexandria database"}, "ground_state": {"method": "r²SCAN+U", "program": "dft", "energy_above_hull_meV_per_atom": 24, "magnetic_order": "ferromagnetic", "kind_of_order_is_decided_in_this_method": false}, "notes_on_the_results": {"notes": ["Part of Tl 6p lies far down, among the s bands, which pull its lower mark down to −14.5 eV, and can pull its centre too, which comes out at −4.25 eV, so neither is given as a value.", "Part of Np 6d lies far down, among the s bands, which pull its lower mark down to −14.6 eV, and can pull its centre too, which comes out at −4.47 eV, so neither is given as a value.", "The highest energy at which K 3p holds most of the states is −13.11 eV, and the next band begins 2.30 eV above that.", "The remaining notes are on the crystal's structure and ground state.", "The magnetic order is undecided, since the lowest states are too close to rank with confidence. The spins lie 7.7 Å or more apart and hardly couple, so they would be paramagnetic at all but the lowest temperatures.", "The electrons with a U may settle in several states, and this is the lowest that a search found in this cell."]}, "run_times": {"this_property": ["r²SCAN+U single point with density of states (20 atoms, 36 k-points, 280-point k-mesh for the density of states, spin-polarised): 3.5 min on 16 vCPUs (Intel Xeon)."]}}